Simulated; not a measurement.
{"formula": "PtAs2", "space_group": "Pa-3", "property": "the elastic constants, and the bulk, shear and Young's moduli", "method": {"name": "small strains, starting from the crystal as relaxed in PBE+D3", "program": "our DFT code", "run_in": "PBE+D3", "as_run": ["Our DFT code strained the relaxed crystal, in PBE+D3."], "in_general": "The cell is strained slightly along each independent direction, its atoms are relaxed, and the elastic constants are read from the stresses, in the ground state's own method and magnetic order. The moduli are Hill's means for a dense polycrystal at 0 K. They say how a perfect crystal gives at first, and nothing of when it yields or breaks. Our DFT code, VASP or ABINIT gives the forces and stresses, and our own scripts fit the constants to them. Outside our DFT code they also relax the atoms, and they correct VASP's stress for its cutoff."}, "notes": ["Our DFT code strained the relaxed crystal, in PBE+D3."], "values": {"bulk_modulus_in_GPa": 151, "shear_modulus_in_GPa": 90, "Young's_modulus_in_GPa": 226}, "structure": {"cell": {"a": 5.991}, "sites": [["Pt", "4a", 0, 0, 0], ["As", "8c", 0.3832, 0.3832, 0.3832]], "relaxed_in": "PBE+D3", "starting_structure": "a measured one from the Crystallography Open Database"}, "notes_on_the_results": {"notes": ["Elastic constants in GPa (atoms relaxed under strains of about 1%): C₁₁ = 319, C₁₂ = 67.7, C₄₄ = 72.4.", "A polycrystal, by Hill's mean: bulk modulus 151 GPa, shear modulus 90.4 GPa, Young's modulus 226 GPa, Poisson's ratio 0.25."]}, "run_times": {"this_calculation": ["Our DFT code, PBE+D3 relaxation in a fixed cell for the elastic constants, 2 runs (12 atoms, 12×12×12 k-mesh, 4 steps): 2.4 to 4.0 min each on 16 vCPUs (Intel Xeon)."]}}